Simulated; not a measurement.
{"material": "amorphous B₅₀Si₅₀ oxide", "nominal_atomic_percent": {"B": 18.18, "O": 63.64, "Si": 18.18}, "how_its_cells_were_made": "The learned potential PET-MAD-S 1.6 cooled 6 melts of about 99 atoms (starting temperature 4300 to 4500 K) at 120 K/ps, with its pressure corrected to DFT's, to 45% of their starting temperature, and then to 300 K in a few ps. VASP, in r²SCAN+rVV10 without spin, then relaxed each glass's atoms and volume at 0 K. Springs kept the hot anions from pairing. So fast a quench leaves more disorder than a real glass has, and the composition may really crystallise or unmix.", "caution": "Some of these results are doubtful; see the notes after them.", "cells": 6, "density": {"method": "The volume that VASP's r²SCAN+rVV10 gave after the learned potential's quench.", "known_error": "It was 4% from the measured density (root mean square) in 45 oxide glasses and dense films.", "caution": "Some of these results are doubtful; see the notes after them.", "g_per_cm3": 2.02, "notes_on_the_results": {"caution": ["In cell 6, 11% of the volume lies over 2.2 Å from any atom, where silica's cells have under 10%. Such holes can put the density, the conductivity and the dielectric constants far under a dense film's."]}}, "thermal_conductivity": {"method": "Calculated by the harmonic theory of Allen and Feldman, in r²SCAN+rVV10 without spin, by our plane-wave PAW DFT code. That relaxed each cell's atoms again at its volume, to 0.003 eV/Å, and found its force constants by perturbation theory, at 500 eV and Γ. They were interpolated to 4×4×4 wavevectors, with the long-ranged forces of the Born charges. A mode's diffusivity sums its couplings to the others by the heat flux, and we gave that sum's delta function a Gaussian's standard deviation of 1.7 to 1.8 meV, which is four spacings of the lower half of the modes. The modes have Bose–Einstein statistics, and the structure is frozen at every temperature. Anharmonicity, the long free paths of sound waves, any electrons' heat and a film's interfaces are left out.", "known_error": "It usually reads low, and it failed its check on films. For about 55 bulk oxide glasses at room temperature, it gave a median 0.8 of the measured value, and 0.65 to 1.1 for eight in ten. About a quarter of those were measured as diffusivities, which we multiplied by our own heat capacities. For 19 oxide and nitride films the median was 0.8 too, but that range was 0.5 to 1.6, and it predicted the changes between one laboratory's films no better than assuming none. In–Zn and In–Ga–Zn oxides read 0.45 to 0.75, and no oxide of Hf or Zr could be checked. Other temperatures are nearly unchecked, and the cold values can be much lower still, as Si₃N₄'s was at 100 K.", "numerical_tests": "In tests on three to fourteen oxide cells each, other k-points, a higher cutoff or HSE06 moved the value at 300 K by under 2%. Twice the atoms moved Al₂O₃'s by 2%, and SiO₂'s by −1 ± 8%. VASP's force constants, with our own sum, agreed within 3% in two cells.", "at_300_k_w_per_m_k": 0.691, "its_standard_error_over_the_cells": 0.03, "by_cell_at_300_k_w_per_m_k": {"1": 0.651, "2": 0.78, "3": 0.789, "4": 0.655, "5": 0.587, "6": 0.682}, "thermal_diffusivity_at_300_k_mm2_per_s": 0.43, "by_temperature_w_per_m_k": {"100 K": 0.341, "150 K": 0.467, "200 K": 0.561, "250 K": 0.633, "300 K": 0.691, "400 K": 0.775, "500 K": 0.834, "600 K": 0.875}}, "minimum_thermal_conductivity": {"method": "Cahill and Pohl's formula, for comparison, with the speeds of sound from Voigt's averages of VASP's r²SCAN+rVV10 elastic constants. For those a learned potential proposed how the ions follow a strain.", "known_error": "For about 75 oxides and nitrides, the value at 300 K was a median 1.0 times the measured one, and 0.7 to 1.6 for eight in ten. Such cells' Young's moduli average about a fifth under the measured ones, so the speeds are probably a tenth low.", "longitudinal_and_transverse_speeds_km_per_s": [4.45, 2.7], "at_300_k_w_per_m_k": 0.86, "at_high_temperature_w_per_m_k": 0.93}, "thermodynamics": {"method": "Our harmonic sums over the same r²SCAN+rVV10 modes of our DFT code, at constant volume.", "known_error": "They weren't checked against measurements. They leave out anharmonicity, expansion, the glass transition and the configurational entropy.", "heat_capacity_j_per_g_k": {"100 K": 0.301, "150 K": 0.45, "200 K": 0.582, "250 K": 0.696, "300 K": 0.796, "400 K": 0.956, "500 K": 1.07, "600 K": 1.16}, "vibrational_entropy_at_300_k_j_per_k_and_mole_of_atoms": 13.9, "zero_point_energy_mev_per_atom": 117.0}, "vibrations": {"method": "Our sums over the same harmonic r²SCAN+rVV10 modes and Allen–Feldman diffusivities of our DFT code, with the cells pooled. A participation ratio is 1 where all atoms share a mode's energy equally.", "known_error": "They weren't checked against measurements. In four cells of various glasses, VASP's wavenumbers agreed within about 5 cm⁻¹ (root mean square). So small a cell describes the lowest band poorly, and overstates a localised mode's participation ratio.", "columns": ["per cent of the modes", "their mean diffusivity in mm²/s", "per cent of the conductivity at 300 K", "their mean participation ratio at Γ", "per cent of the infrared intensity at Γ, by the Born charges of every cell"], "by_wavenumber_per_cm": {"0 to 100": [7.8, 0.677, 22.0, 0.42, 0.0], "100 to 200": [10.7, 0.549, 23.6, 0.42, 0.1], "200 to 300": [9.6, 0.479, 17.2, 0.41, 0.4], "300 to 400": [10.0, 0.427, 14.3, 0.43, 1.8], "400 to 500": [9.3, 0.325, 8.8, 0.41, 5.1], "500 to 600": [6.3, 0.246, 3.8, 0.33, 2.9], "600 to 700": [7.8, 0.242, 3.7, 0.24, 3.7], "700 to 800": [5.9, 0.314, 3.0, 0.31, 2.9], "800 to 900": [4.7, 0.178, 1.1, 0.22, 4.0], "900 to 1000": [4.7, 0.13, 0.6, 0.19, 6.2], "1000 to 1100": [5.6, 0.148, 0.6, 0.15, 17.8], "1100 to 1200": [5.2, 0.185, 0.5, 0.15, 12.9], "1200 to 1300": [2.3, 0.1, 0.1, 0.1, 8.9], "1300 to 1400": [5.2, 0.287, 0.4, 0.16, 21.9], "1400 to 1500": [4.2, 0.338, 0.3, 0.15, 9.4], "1500 to 1600": [0.6, 0.212, 0.0, 0.08, 1.3], "2000 to 2100": [0.1, 0.017, 0.0, 0.02, 0.4], "2100 to 2200": [0.1, 0.018, 0.0, 0.02, 0.2]}}, "dielectric_response": {"method": "Perturbation theory in r²SCAN+rVV10 by our DFT code, on a shifted 2×2×2 mesh, with the ions' part from the harmonic modes at Γ. One soft mode can dominate that part in a cell, so these are medians over every cell.", "known_error": "These weren't themselves checked against measurements. In 356 oxide cells both constants were a median 2% above those of a method in VASP, whose static constant erred by about 25% against measured oxides. That one was 1.6 to 1.8 times too high for five of nine films with much La or Zr, and only 0.4 to 0.6 of the four highest measured constants, those of Nb₂O₅, SrTa₂O₆, LaLuO₃ and a bismuth borate.", "electronic_dielectric_constant": 2.11, "static_dielectric_constant": 3.53, "mean_born_charges_e": {"B": 2.22, "O": -1.55, "Si": 3.21}}, "notes_on_the_results": {"caution": ["In these cells, as last relaxed in r²SCAN+rVV10 by our DFT code, boron has only two neighbours within 2 Å at 3 of 108 sites. The learned potential's fast quench often leaves such atoms, which a real glass needn't have. In r²SCAN+rVV10, cells with them typically have a harmonic mode at 1,800 to 2,100 cm⁻¹, which cells without them lack."]}, "run_times": ["r²SCAN+rVV10 relaxation, perturbation theory with a field and Allen–Feldman sums in our DFT code, 6 runs (99 atoms): 383 to 753 s each on 16 vCPUs (AMD EPYC)."]}